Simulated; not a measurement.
{"material": "amorphous Sc₀.₆Ca₀.₄O₁.₃ on 4H-SiC", "family": "amorphous insulators on GaN and silicon carbide", "design": {"channel": "4H-SiC", "host": "Sc", "guest": "Ca", "share": 0.4, "nitrogen": 0}, "what": "one periodic stack of amorphous Sc₀.₆Ca₀.₄O₁.₃ and 4H-SiC(0001), with two interfaces", "formula": "Ca17Sc26C120H24O68Si120", "method": "Quenched from the melt with the learned potential PET-MAD, and partly relaxed in r²SCAN with the channel's inner planes held. The barriers use this stack's line-up, HSE06 edges for the channel, and dielectric-dependent PBE0 edges for the vibrating glass. The channel is two mirrored halves, whose backs are capped with hydrogen and face each other across a gap.", "check_against_measurements": {"summary": "Barriers for holes were compared with 18 photoemission values from three groups, mostly of simple oxides on GaN. A change of insulator within one group's values was 0.63 eV off, against 1.03 eV for predicting no change, but among the metal oxides alone it was hardly better than predicting no change. Barriers for electrons failed the same check (1.6 eV off, no better than no change), and oxynitrides, the interface's own dipole and the other properties are unchecked.", "properties": {"barrier for holes": {"bar": "missed, with an error in a change of 0.63 eV, where 0.5 was allowed and predicting no change gives 1.03", "least_change_taken_as_resolved": "0.65 eV"}}, "failed": {"barrier for electrons": "an error in a change of 1.63 eV, against a bar of 0.50 and 1.60 for predicting no change"}}, "caveats": ["The hybrid's gaps of these glasses can miss those of real films by about 2 eV either way. Silica's is 9.9 eV against a measured 8.9 (Afanas'ev and Stesmans, 2000), and MgO's barriers on GaN are 2.3 eV for holes and 0.1 for electrons, against a measured 1.2 and 2.8 (Supardan and colleagues, 2019)."], "caution": "Some of these results are doubtful; see the notes after them.", "quench_ps": 13.8, "barriers_ev": {"electrons": 0.433, "holes": 2.083}, "r2scan_gap_at_one_k_point_ev": 2.133, "largest_force_left_ev_angstrom": 0.149, "structure_from_learned_potential": {"lattice_angstrom": [[9.228, 5.328, 0.0], [-9.228, 5.328, 0.0], [0.0, 0.0, 47.112]], "sites_fractional": [["Si", 0.9964, 0.4929, 0.5808], ["Si", 0.17, 0.8379, 0.5834], ["Si", 0.9934, 0.9913, 0.5829], ["Si", 0.1667, 0.3306, 0.5837], ["Si", 0.3296, 0.6632, 0.5814], ["Si", 0.334, 0.1654, 0.5739], ["Si", 0.4984, 0.5037, 0.5829], ["Si", 0.6658, 0.8329, 0.5827], ["Si", 0.5057, 0.9987, 0.5819], ["Si", 0.6668, 0.3308, 0.583], ["Si", 0.8385, 0.6614, 0.5825], ["Si", 0.8333, 0.1655, 0.5811], ["C", 0.1635, 0.6665, 0.569], ["C", 0.3378, 0.9999, 0.5683], ["C", 0.164, 0.1624, 0.5695], ["C", 0.3305, 0.4961, 0.5685], ["C", 0.499, 0.8304, 0.5683], ["C", 0.5005, 0.3351, 0.5692], ["C", 0.6694, 0.6663, 0.5696], ["C", 0.8319, 0.998, 0.5684], ["C", 0.667, 0.1663, 0.5682], ["C", 0.8311, 0.4942, 0.5678], ["C", 0.0019, 0.8317, 0.5686], ["C", 0.0023, 0.3296, 0.5681], ["Si", 0.1655, 0.6667, 0.5287], ["Si", 0.334, 0.999, 0.5276], ["Si", 0.1652, 0.1661, 0.528], ["Si", 0.3324, 0.4993, 0.5285], ["Si", 0.5003, 0.8329, 0.5284], ["Si", 0.501, 0.3347, 0.5279], ["Si", 0.6673, 0.6671, 0.529], ["Si", 0.8326, 0.999, 0.5285], ["Si", 0.6672, 0.1669, 0.5283], ["Si", 0.833, 0.499, 0.5283], ["Si", 0.9999, 0.8324, 0.5287], ["Si", 0.0008, 0.3331, 0.5283], ["C", 0.1667, 0.5, 0.515], ["C", 0.3333, 0.8333, 0.515], ["C", 0.1667, 1.0, 0.515], ["C", 0.3333, 0.3333, 0.515], ["C", 0.5, 0.6667, 0.515], ["C", 0.5, 0.1667, 0.515], ["C", 0.6667, 0.5, 0.515], ["C", 0.8333, 0.8333, 0.515], ["C", 0.6667, 1.0, 0.515], ["C", 0.8333, 0.3333, 0.515], ["C", 0.0, 0.6667, 0.515], ["C", 0.0, 0.1667, 0.515], ["Si", 0.1667, 0.5, 0.4748], ["Si", 0.3333, 0.8333, 0.4748], ["Si", 0.1667, 1.0, 0.4748], ["Si", 0.3333, 0.3333, 0.4748], ["Si", 0.5, 0.6667, 0.4748], ["Si", 0.5, 0.1667, 0.4748], ["Si", 0.6667, 0.5, 0.4748], ["Si", 0.8333, 0.8333, 0.4748], ["Si", 0.6667, 1.0, 0.4748], ["Si", 0.8333, 0.3333, 0.4748], ["Si", 0.0, 0.6667, 0.4748], ["Si", 0.0, 0.1667, 0.4748], ["C", 0.1667, 0.6667, 0.4614], ["C", 0.3333, 0.0, 0.4614], ["C", 0.1667, 0.1667, 0.4614], ["C", 0.3333, 0.5, 0.4614], ["C", 0.5, 0.8333, 0.4614], ["C", 0.5, 0.3333, 0.4614], ["C", 0.6667, 0.6667, 0.4614], ["C", 0.8333, 0.0, 0.4614], ["C", 0.6667, 0.1667, 0.4614], ["C", 0.8333, 0.5, 0.4614], ["C", 0.0, 0.8333, 0.4614], ["C", 0.0, 0.3333, 0.4614], ["Si", 0.1667, 0.6667, 0.4213], ["Si", 0.3333, 0.0, 0.4213], ["Si", 0.1667, 0.1667, 0.4213], ["Si", 0.3333, 0.5, 0.4213], ["Si", 0.5, 0.8333, 0.4213], ["Si", 0.5, 0.3333, 0.4213], ["Si", 0.6667, 0.6667, 0.4213], ["Si", 0.8333, 0.0, 0.4213], ["Si", 0.6667, 0.1667, 0.4213], ["Si", 0.8333, 0.5, 0.4213], ["Si", 0.0, 0.8333, 0.4213], ["Si", 0.0, 0.3333, 0.4213], ["C", 1.0, 0.5, 0.4081], ["C", 0.1667, 0.8333, 0.4081], ["C", 0.0, 0.0, 0.4081], ["C", 0.1667, 0.3333, 0.4081], ["C", 0.3333, 0.6667, 0.4081], ["C", 0.3333, 0.1667, 0.4081], ["C", 0.5, 0.5, 0.4081], ["C", 0.6667, 0.8333, 0.4081], ["C", 0.5, 1.0, 0.4081], ["C", 0.6667, 0.3333, 0.4081], ["C", 0.8333, 0.6667, 0.4081], ["C", 0.8333, 0.1667, 0.4081], ["Si", 1.0, 0.5, 0.3679], ["Si", 0.1667, 0.8333, 0.3679], ["Si", 0.0, 0.0, 0.3679], ["Si", 0.1667, 0.3333, 0.3679], ["Si", 0.3333, 0.6667, 0.3679], ["Si", 0.3333, 0.1667, 0.3679], ["Si", 0.5, 0.5, 0.3679], ["Si", 0.6667, 0.8333, 0.3679], ["Si", 0.5, 1.0, 0.3679], ["Si", 0.6667, 0.3333, 0.3679], ["Si", 0.8333, 0.6667, 0.3679], ["Si", 0.8333, 0.1667, 0.3679], ["C", 0.1667, 0.6667, 0.3545], ["C", 0.3333, 0.0, 0.3545], ["C", 0.1667, 0.1667, 0.3545], ["C", 0.3333, 0.5, 0.3545], ["C", 0.5, 0.8333, 0.3545], ["C", 0.5, 0.3333, 0.3545], ["C", 0.6667, 0.6667, 0.3545], ["C", 0.8333, 0.0, 0.3545], ["C", 0.6667, 0.1667, 0.3545], ["C", 0.8333, 0.5, 0.3545], ["C", 0.0, 0.8333, 0.3545], ["C", 0.0, 0.3333, 0.3545], ["H", 0.1667, 0.6667, 0.3318], ["H", 0.3333, 0.0, 0.3318], ["H", 0.1667, 0.1667, 0.3318], ["H", 0.3333, 0.5, 0.3318], ["H", 0.5, 0.8333, 0.3318], ["H", 0.5, 0.3333, 0.3318], ["H", 0.6667, 0.6667, 0.3318], ["H", 0.8333, 0.0, 0.3318], ["H", 0.6667, 0.1667, 0.3318], ["H", 0.8333, 0.5, 0.3318], ["H", 0.0, 0.8333, 0.3318], ["H", 0.0, 0.3333, 0.3318], ["Si", 0.0092, 0.5043, 0.9985], ["Si", 0.1738, 0.8389, 0.9992], ["Si", 0.0012, 0.0027, 1.0], ["Si", 0.1677, 0.335, 0.9998], ["Si", 0.3404, 0.6711, 0.0025], ["Si", 0.3334, 0.1694, 0.9996], ["Si", 0.5002, 0.5015, 0.9996], ["Si", 0.6678, 0.8363, 0.9995], ["Si", 0.5003, 0.0022, 1.0], ["Si", 0.6685, 0.336, 0.999], ["Si", 0.834, 0.6659, 0.998], ["Si", 0.8332, 0.1638, 0.0006], ["C", 0.1708, 0.6707, 0.0131], ["C", 0.3358, 0.004, 0.0135], ["C", 0.1668, 0.1682, 0.0132], ["C", 0.3344, 0.5005, 0.0139], ["C", 0.5045, 0.8387, 0.0142], ["C", 0.5017, 0.3352, 0.0129], ["C", 0.6689, 0.6686, 0.0123], ["C", 0.8348, 0.9992, 0.0139], ["C", 0.6674, 0.1687, 0.0127], ["C", 0.8383, 0.5022, 0.0119], ["C", 0.0017, 0.8338, 0.0118], ["C", 0.0006, 0.3344, 0.013], ["Si", 0.1668, 0.6673, 0.0534], ["Si", 0.3337, 0.0007, 0.0534], ["Si", 0.1665, 0.1669, 0.0533], ["Si", 0.3335, 0.4996, 0.0537], ["Si", 0.5012, 0.8347, 0.0538], ["Si", 0.5003, 0.3336, 0.0531], ["Si", 0.6674, 0.6671, 0.0529], ["Si", 0.8336, 0.9996, 0.0536], ["Si", 0.6665, 0.1672, 0.0531], ["Si", 0.8343, 0.5005, 0.0527], ["Si", 1.0, 0.8331, 0.0528], ["Si", 0.0, 0.3338, 0.0532], ["C", 0.1667, 0.5, 0.0667], ["C", 0.3333, 0.8333, 0.0667], ["C", 0.1667, 1.0, 0.0667], ["C", 0.3333, 0.3333, 0.0667], ["C", 0.5, 0.6667, 0.0667], ["C", 0.5, 0.1667, 0.0667], ["C", 0.6667, 0.5, 0.0667], ["C", 0.8333, 0.8333, 0.0667], ["C", 0.6667, 1.0, 0.0667], ["C", 0.8333, 0.3333, 0.0667], ["C", 0.0, 0.6667, 0.0667], ["C", 0.0, 0.1667, 0.0667], ["Si", 0.1667, 0.5, 0.1069], ["Si", 0.3333, 0.8333, 0.1069], ["Si", 0.1667, 1.0, 0.1069], ["Si", 0.3333, 0.3333, 0.1069], ["Si", 0.5, 0.6667, 0.1069], ["Si", 0.5, 0.1667, 0.1069], ["Si", 0.6667, 0.5, 0.1069], ["Si", 0.8333, 0.8333, 0.1069], ["Si", 0.6667, 1.0, 0.1069], ["Si", 0.8333, 0.3333, 0.1069], ["Si", 0.0, 0.6667, 0.1069], ["Si", 0.0, 0.1667, 0.1069], ["C", 0.1667, 0.6667, 0.1203], ["C", 0.3333, 0.0, 0.1203], ["C", 0.1667, 0.1667, 0.1203], ["C", 0.3333, 0.5, 0.1203], ["C", 0.5, 0.8333, 0.1203], ["C", 0.5, 0.3333, 0.1203], ["C", 0.6667, 0.6667, 0.1203], ["C", 0.8333, 0.0, 0.1203], ["C", 0.6667, 0.1667, 0.1203], ["C", 0.8333, 0.5, 0.1203], ["C", 0.0, 0.8333, 0.1203], ["C", 0.0, 0.3333, 0.1203], ["Si", 0.1667, 0.6667, 0.1603], ["Si", 0.3333, 0.0, 0.1603], ["Si", 0.1667, 0.1667, 0.1603], ["Si", 0.3333, 0.5, 0.1603], ["Si", 0.5, 0.8333, 0.1603], ["Si", 0.5, 0.3333, 0.1603], ["Si", 0.6667, 0.6667, 0.1603], ["Si", 0.8333, 0.0, 0.1603], ["Si", 0.6667, 0.1667, 0.1603], ["Si", 0.8333, 0.5, 0.1603], ["Si", 0.0, 0.8333, 0.1603], ["Si", 0.0, 0.3333, 0.1603], ["C", 1.0, 0.5, 0.1736], ["C", 0.1667, 0.8333, 0.1736], ["C", 0.0, 0.0, 0.1736], ["C", 0.1667, 0.3333, 0.1736], ["C", 0.3333, 0.6667, 0.1736], ["C", 0.3333, 0.1667, 0.1736], ["C", 0.5, 0.5, 0.1736], ["C", 0.6667, 0.8333, 0.1736], ["C", 0.5, 1.0, 0.1736], ["C", 0.6667, 0.3333, 0.1736], ["C", 0.8333, 0.6667, 0.1736], ["C", 0.8333, 0.1667, 0.1736], ["Si", 1.0, 0.5, 0.2138], ["Si", 0.1667, 0.8333, 0.2138], ["Si", 0.0, 0.0, 0.2138], ["Si", 0.1667, 0.3333, 0.2138], ["Si", 0.3333, 0.6667, 0.2138], ["Si", 0.3333, 0.1667, 0.2138], ["Si", 0.5, 0.5, 0.2138], ["Si", 0.6667, 0.8333, 0.2138], ["Si", 0.5, 1.0, 0.2138], ["Si", 0.6667, 0.3333, 0.2138], ["Si", 0.8333, 0.6667, 0.2138], ["Si", 0.8333, 0.1667, 0.2138], ["C", 0.1667, 0.6667, 0.2272], ["C", 0.3333, 0.0, 0.2272], ["C", 0.1667, 0.1667, 0.2272], ["C", 0.3333, 0.5, 0.2272], ["C", 0.5, 0.8333, 0.2272], ["C", 0.5, 0.3333, 0.2272], ["C", 0.6667, 0.6667, 0.2272], ["C", 0.8333, 0.0, 0.2272], ["C", 0.6667, 0.1667, 0.2272], ["C", 0.8333, 0.5, 0.2272], ["C", 0.0, 0.8333, 0.2272], ["C", 0.0, 0.3333, 0.2272], ["H", 0.1667, 0.6667, 0.2499], ["H", 0.3333, 0.0, 0.2499], ["H", 0.1667, 0.1667, 0.2499], ["H", 0.3333, 0.5, 0.2499], ["H", 0.5, 0.8333, 0.2499], ["H", 0.5, 0.3333, 0.2499], ["H", 0.6667, 0.6667, 0.2499], ["H", 0.8333, 0.0, 0.2499], ["H", 0.6667, 0.1667, 0.2499], ["H", 0.8333, 0.5, 0.2499], ["H", 0.0, 0.8333, 0.2499], ["H", 0.0, 0.3333, 0.2499], ["O", 0.218, 0.1993, 0.8725], ["O", 0.2866, 0.4419, 0.9091], ["Sc", 0.5605, 0.9373, 0.8759], ["O", 0.3326, 0.136, 0.6552], ["Sc", 0.4366, 0.4088, 0.8861], ["O", 0.4938, 0.0323, 0.9065], ["Ca", 0.0096, 0.2456, 0.7769], ["Sc", 0.2917, 0.6395, 0.7618], ["Sc", 0.8495, 0.9601, 0.8269], ["O", 0.0302, 0.467, 0.6689], ["Sc", 0.8317, 0.9476, 0.7006], ["Ca", 0.8259, 0.479, 0.6483], ["O", 0.5781, 0.0529, 0.7355], ["O", 0.6627, 0.8396, 0.6176], ["O", 0.3779, 0.7849, 0.8559], ["Sc", 0.6742, 0.9929, 0.7662], ["Ca", 0.3634, 0.3383, 0.7586], ["O", 0.0072, 0.0284, 0.798], ["O", 0.6768, 0.5533, 0.6687], ["Sc", 0.2988, 0.8325, 0.8223], ["O", 0.5022, 0.5032, 0.9651], ["Sc", 0.0131, 0.8436, 0.9428], ["O", 0.6634, 0.8482, 0.8528], ["O", 0.2181, 0.0772, 0.7598], ["O", 0.4909, 0.508, 0.617], ["O", 0.9442, 0.1618, 0.8447], ["Ca", 0.8499, 0.3251, 0.9406], ["O", 0.2343, 0.2951, 0.8085], ["O", 0.3212, 0.6545, 0.6153], ["O", 0.7832, 0.167, 0.7889], ["Ca", 0.974, 0.9342, 0.7555], ["Sc", 0.6287, 0.4811, 0.9396], ["O", 0.8267, 0.4541, 0.7101], ["O", 0.6629, 0.8477, 0.9647], ["Sc", 0.5912, 0.239, 0.8862], ["O", 0.5882, 0.0887, 0.671], ["O", 0.6278, 0.5792, 0.9014], ["O", 0.4656, 0.9518, 0.7969], ["O", 0.1563, 0.3122, 0.6187], ["Ca", 0.1555, 0.6661, 0.6404], ["O", 0.8576, 0.6523, 0.6163], ["O", 0.6731, 0.3454, 0.9641], ["O", 0.184, 0.854, 0.9644], ["O", 0.8622, 0.0606, 0.7385], ["O", 0.7931, 0.7595, 0.73], ["Ca", 0.6145, 0.1809, 0.814], ["Ca", 0.7488, 0.2124, 0.7067], ["O", 0.3182, 0.7031, 0.9148], ["Ca", 0.3681, 0.9891, 0.7552], ["O", 0.7141, 0.8458, 0.7902], ["Ca", 0.814, 0.7855, 0.645], ["Sc", 0.7474, 0.7828, 0.8854], ["Sc", 0.1239, 0.984, 0.8718], ["O", 0.182, 0.9778, 0.9137], ["O", 0.199, 0.8655, 0.6173], ["Sc", 0.8292, 0.0028, 0.9369], ["Sc", 0.624, 0.6747, 0.7594], ["O", 0.6495, 0.8867, 0.9092], ["Ca", 0.4769, 0.6737, 0.6462], ["Ca", 0.1125, 0.0923, 0.6532], ["O", 0.0874, 0.4357, 0.8666], ["Sc", 0.3901, 0.9904, 0.649], ["O", 0.3586, 0.6777, 0.9679], ["Ca", 0.4719, 0.858, 0.7062], ["Ca", 0.1831, 0.2094, 0.9288], ["O", 0.3242, 0.1668, 0.9651], ["Sc", 0.2816, 0.5895, 0.8788], ["Sc", 0.7221, 0.5638, 0.7096], ["O", 0.9666, 0.9122, 0.6811], ["O", 0.9227, 0.8711, 0.8568], ["Sc", 0.2208, 0.5257, 0.9423], ["O", 0.5513, 0.4897, 0.734], ["O", 0.9297, 0.1854, 0.9123], ["O", 0.2416, 0.7554, 0.7366], ["O", 0.8305, 0.1691, 0.6158], ["O", 0.5074, 0.5401, 0.7917], ["O", 0.1628, 0.4394, 0.7477], ["Sc", 0.8884, 0.259, 0.8766], ["O", 0.8268, 0.1463, 0.9664], ["O", 0.6563, 0.3312, 0.6172], ["Sc", 0.6943, 0.0227, 0.646], ["O", 0.9808, 0.9798, 0.6168], ["O", 0.2585, 0.6551, 0.8024], ["O", 0.9971, 0.0025, 0.9643], ["O", 0.5368, 0.3413, 0.8556], ["Sc", 0.9966, 0.3128, 0.6417], ["Sc", 0.1534, 0.3056, 0.8469], ["O", 0.3809, 0.5006, 0.8521], ["O", 0.1723, 0.343, 0.9652], ["O", 0.667, 0.1369, 0.8591], ["O", 0.8338, 0.6621, 0.9623], ["O", 0.5036, 0.7561, 0.7483], ["O", 0.0353, 0.509, 0.9636], ["O", 0.8892, 0.139, 0.6704], ["O", 0.5181, 0.0004, 0.6163], ["O", 0.899, 0.8831, 0.9145], ["O", 0.2172, 0.9615, 0.8346], ["Ca", 0.5013, 0.3537, 0.6457], ["O", 0.4722, 0.2859, 0.9157], ["Sc", 0.4536, 0.3912, 0.8212], ["Sc", 0.4913, 0.8382, 0.9395], ["Sc", 0.2164, 0.0954, 0.8026], ["O", 0.4882, 0.9942, 0.9648], ["O", 0.4455, 0.2362, 0.7964], ["O", 0.6534, 0.8532, 0.6758], ["Sc", 0.368, 0.0536, 0.9367], ["Ca", 0.4976, 0.7118, 0.8195], ["Ca", 0.0688, 0.544, 0.7138], ["O", 0.7907, 0.3575, 0.8976], ["O", 0.9869, 0.4716, 0.6152], ["O", 0.3366, 0.8002, 0.6682]]}, "structure_after_r2scan": {"lattice_angstrom": [[9.228, 5.328, 0.0], [-9.228, 5.328, 0.0], [0.0, 0.0, 47.112]], "sites_fractional": [["Si", 0.9957, 0.4934, 0.5811], ["Si", 0.169, 0.8382, 0.5833], ["Si", 0.9913, 0.9905, 0.5828], ["Si", 0.1656, 0.3304, 0.5837], ["Si", 0.3274, 0.6627, 0.5816], ["Si", 0.3325, 0.1652, 0.5746], ["Si", 0.4981, 0.5049, 0.5833], ["Si", 0.6645, 0.8333, 0.5826], ["Si", 0.5047, 0.9988, 0.5819], ["Si", 0.6645, 0.3305, 0.583], ["Si", 0.8381, 0.6617, 0.5825], ["Si", 0.8319, 0.1661, 0.5811], ["C", 0.1624, 0.6666, 0.569], ["C", 0.337, 0.0003, 0.5684], ["C", 0.1626, 0.162, 0.5697], ["C", 0.33, 0.4966, 0.5688], ["C", 0.4972, 0.8298, 0.5684], ["C", 0.4989, 0.3354, 0.5693], ["C", 0.6692, 0.6669, 0.5698], ["C", 0.8305, 0.9986, 0.5685], ["C", 0.6659, 0.1665, 0.5682], ["C", 0.83, 0.4941, 0.5681], ["C", 0.001, 0.8317, 0.5686], ["C", 0.0013, 0.3301, 0.5682], ["Si", 0.1651, 0.6666, 0.5288], ["Si", 0.3339, 0.9993, 0.5276], ["Si", 0.1652, 0.1659, 0.5281], ["Si", 0.3324, 0.4994, 0.5288], ["Si", 0.5, 0.8327, 0.5286], ["Si", 0.5005, 0.3345, 0.528], ["Si", 0.6672, 0.6672, 0.5292], ["Si", 0.8323, 0.999, 0.5286], ["Si", 0.6671, 0.1669, 0.5284], ["Si", 0.8328, 0.4987, 0.5284], ["Si", 0.9997, 0.8323, 0.5288], ["Si", 0.0007, 0.3331, 0.5284], ["C", 0.1667, 0.5, 0.515], ["C", 0.3333, 0.8333, 0.515], ["C", 0.1667, 1.0, 0.515], ["C", 0.3333, 0.3333, 0.515], ["C", 0.5, 0.6667, 0.515], ["C", 0.5, 0.1667, 0.515], ["C", 0.6667, 0.5, 0.515], ["C", 0.8333, 0.8333, 0.515], ["C", 0.6667, 1.0, 0.515], ["C", 0.8333, 0.3333, 0.515], ["C", 0.0, 0.6667, 0.515], ["C", 0.0, 0.1667, 0.515], ["Si", 0.1667, 0.5, 0.4748], ["Si", 0.3333, 0.8333, 0.4748], ["Si", 0.1667, 1.0, 0.4748], ["Si", 0.3333, 0.3333, 0.4748], ["Si", 0.5, 0.6667, 0.4748], ["Si", 0.5, 0.1667, 0.4748], ["Si", 0.6667, 0.5, 0.4748], ["Si", 0.8333, 0.8333, 0.4748], ["Si", 0.6667, 1.0, 0.4748], ["Si", 0.8333, 0.3333, 0.4748], ["Si", 0.0, 0.6667, 0.4748], ["Si", 0.0, 0.1667, 0.4748], ["C", 0.1667, 0.6667, 0.4614], ["C", 0.3333, 0.0, 0.4614], ["C", 0.1667, 0.1667, 0.4614], ["C", 0.3333, 0.5, 0.4614], ["C", 0.5, 0.8333, 0.4614], ["C", 0.5, 0.3333, 0.4614], ["C", 0.6667, 0.6667, 0.4614], ["C", 0.8333, 0.0, 0.4614], ["C", 0.6667, 0.1667, 0.4614], ["C", 0.8333, 0.5, 0.4614], ["C", 0.0, 0.8333, 0.4614], ["C", 0.0, 0.3333, 0.4614], ["Si", 0.1667, 0.6667, 0.4213], ["Si", 0.3333, 0.0, 0.4213], ["Si", 0.1667, 0.1667, 0.4213], ["Si", 0.3333, 0.5, 0.4213], ["Si", 0.5, 0.8333, 0.4213], ["Si", 0.5, 0.3333, 0.4213], ["Si", 0.6667, 0.6667, 0.4213], ["Si", 0.8333, 0.0, 0.4213], ["Si", 0.6667, 0.1667, 0.4213], ["Si", 0.8333, 0.5, 0.4213], ["Si", 0.0, 0.8333, 0.4213], ["Si", 0.0, 0.3333, 0.4213], ["C", 1.0, 0.5, 0.4081], ["C", 0.1667, 0.8333, 0.4081], ["C", 0.0, 0.0, 0.4081], ["C", 0.1667, 0.3333, 0.4081], ["C", 0.3333, 0.6667, 0.4081], ["C", 0.3333, 0.1667, 0.4081], ["C", 0.5, 0.5, 0.4081], ["C", 0.6667, 0.8333, 0.4081], ["C", 0.5, 1.0, 0.4081], ["C", 0.6667, 0.3333, 0.4081], ["C", 0.8333, 0.6667, 0.4081], ["C", 0.8333, 0.1667, 0.4081], ["Si", 1.0, 0.5, 0.3679], ["Si", 0.1667, 0.8333, 0.3679], ["Si", 0.0, 0.0, 0.3679], ["Si", 0.1667, 0.3333, 0.3679], ["Si", 0.3333, 0.6667, 0.3679], ["Si", 0.3333, 0.1667, 0.3679], ["Si", 0.5, 0.5, 0.3679], ["Si", 0.6667, 0.8333, 0.3679], ["Si", 0.5, 1.0, 0.3679], ["Si", 0.6667, 0.3333, 0.3679], ["Si", 0.8333, 0.6667, 0.3679], ["Si", 0.8333, 0.1667, 0.3679], ["C", 0.1667, 0.6667, 0.3545], ["C", 0.3333, 0.0, 0.3545], ["C", 0.1667, 0.1667, 0.3545], ["C", 0.3333, 0.5, 0.3545], ["C", 0.5, 0.8333, 0.3545], ["C", 0.5, 0.3333, 0.3545], ["C", 0.6667, 0.6667, 0.3545], ["C", 0.8333, 0.0, 0.3545], ["C", 0.6667, 0.1667, 0.3545], ["C", 0.8333, 0.5, 0.3545], ["C", 0.0, 0.8333, 0.3545], ["C", 0.0, 0.3333, 0.3545], ["H", 0.1667, 0.6667, 0.3318], ["H", 0.3333, 0.0, 0.3318], ["H", 0.1667, 0.1667, 0.3318], ["H", 0.3333, 0.5, 0.3318], ["H", 0.5, 0.8333, 0.3318], ["H", 0.5, 0.3333, 0.3318], ["H", 0.6667, 0.6667, 0.3318], ["H", 0.8333, 0.0, 0.3318], ["H", 0.6667, 0.1667, 0.3318], ["H", 0.8333, 0.5, 0.3318], ["H", 0.0, 0.8333, 0.3318], ["H", 0.0, 0.3333, 0.3318], ["Si", 0.0049, 0.5023, 0.999], ["Si", 0.1671, 0.8346, 0.9997], ["Si", 0.0005, 0.0047, 0.9996], ["Si", 0.168, 0.3367, 0.9994], ["Si", 0.3375, 0.6674, 0.0027], ["Si", 0.3336, 0.1654, 0.9987], ["Si", 0.499, 0.5015, 0.0], ["Si", 0.671, 0.8368, 0.9998], ["Si", 0.4986, 0.9978, 1.0], ["Si", 0.6648, 0.3371, 0.9993], ["Si", 0.8329, 0.6667, 0.9985], ["Si", 0.833, 0.1666, 0.0007], ["C", 0.1687, 0.6689, 0.0131], ["C", 0.3337, 0.0001, 0.0131], ["C", 0.1683, 0.169, 0.0122], ["C", 0.3335, 0.4995, 0.0143], ["C", 0.5039, 0.8356, 0.0139], ["C", 0.4982, 0.3335, 0.0129], ["C", 0.6683, 0.6682, 0.0127], ["C", 0.8351, 0.0018, 0.0138], ["C", 0.665, 0.1681, 0.0123], ["C", 0.8362, 0.502, 0.0121], ["C", 0.9993, 0.8349, 0.0122], ["C", 0.0005, 0.3346, 0.0131], ["Si", 0.1665, 0.6669, 0.0534], ["Si", 0.3334, 0.0001, 0.0532], ["Si", 0.1671, 0.1672, 0.0529], ["Si", 0.3332, 0.4991, 0.0538], ["Si", 0.5011, 0.834, 0.0537], ["Si", 0.4993, 0.333, 0.053], ["Si", 0.6672, 0.667, 0.053], ["Si", 0.8337, 0.0, 0.0535], ["Si", 0.6659, 0.167, 0.053], ["Si", 0.834, 0.5004, 0.0528], ["Si", 0.9994, 0.8334, 0.0529], ["Si", 0.0002, 0.3337, 0.0532], ["C", 0.1667, 0.5, 0.0667], ["C", 0.3333, 0.8333, 0.0667], ["C", 0.1667, 1.0, 0.0667], ["C", 0.3333, 0.3333, 0.0667], ["C", 0.5, 0.6667, 0.0667], ["C", 0.5, 0.1667, 0.0667], ["C", 0.6667, 0.5, 0.0667], ["C", 0.8333, 0.8333, 0.0667], ["C", 0.6667, 1.0, 0.0667], ["C", 0.8333, 0.3333, 0.0667], ["C", 0.0, 0.6667, 0.0667], ["C", 0.0, 0.1667, 0.0667], ["Si", 0.1667, 0.5, 0.1069], ["Si", 0.3333, 0.8333, 0.1069], ["Si", 0.1667, 1.0, 0.1069], ["Si", 0.3333, 0.3333, 0.1069], ["Si", 0.5, 0.6667, 0.1069], ["Si", 0.5, 0.1667, 0.1069], ["Si", 0.6667, 0.5, 0.1069], ["Si", 0.8333, 0.8333, 0.1069], ["Si", 0.6667, 1.0, 0.1069], ["Si", 0.8333, 0.3333, 0.1069], ["Si", 0.0, 0.6667, 0.1069], ["Si", 0.0, 0.1667, 0.1069], ["C", 0.1667, 0.6667, 0.1203], ["C", 0.3333, 0.0, 0.1203], ["C", 0.1667, 0.1667, 0.1203], ["C", 0.3333, 0.5, 0.1203], ["C", 0.5, 0.8333, 0.1203], ["C", 0.5, 0.3333, 0.1203], ["C", 0.6667, 0.6667, 0.1203], ["C", 0.8333, 0.0, 0.1203], ["C", 0.6667, 0.1667, 0.1203], ["C", 0.8333, 0.5, 0.1203], ["C", 0.0, 0.8333, 0.1203], ["C", 0.0, 0.3333, 0.1203], ["Si", 0.1667, 0.6667, 0.1603], ["Si", 0.3333, 0.0, 0.1603], ["Si", 0.1667, 0.1667, 0.1603], ["Si", 0.3333, 0.5, 0.1603], ["Si", 0.5, 0.8333, 0.1603], ["Si", 0.5, 0.3333, 0.1603], ["Si", 0.6667, 0.6667, 0.1603], ["Si", 0.8333, 0.0, 0.1603], ["Si", 0.6667, 0.1667, 0.1603], ["Si", 0.8333, 0.5, 0.1603], ["Si", 0.0, 0.8333, 0.1603], ["Si", 0.0, 0.3333, 0.1603], ["C", 1.0, 0.5, 0.1736], ["C", 0.1667, 0.8333, 0.1736], ["C", 0.0, 0.0, 0.1736], ["C", 0.1667, 0.3333, 0.1736], ["C", 0.3333, 0.6667, 0.1736], ["C", 0.3333, 0.1667, 0.1736], ["C", 0.5, 0.5, 0.1736], ["C", 0.6667, 0.8333, 0.1736], ["C", 0.5, 1.0, 0.1736], ["C", 0.6667, 0.3333, 0.1736], ["C", 0.8333, 0.6667, 0.1736], ["C", 0.8333, 0.1667, 0.1736], ["Si", 1.0, 0.5, 0.2138], ["Si", 0.1667, 0.8333, 0.2138], ["Si", 0.0, 0.0, 0.2138], ["Si", 0.1667, 0.3333, 0.2138], ["Si", 0.3333, 0.6667, 0.2138], ["Si", 0.3333, 0.1667, 0.2138], ["Si", 0.5, 0.5, 0.2138], ["Si", 0.6667, 0.8333, 0.2138], ["Si", 0.5, 1.0, 0.2138], ["Si", 0.6667, 0.3333, 0.2138], ["Si", 0.8333, 0.6667, 0.2138], ["Si", 0.8333, 0.1667, 0.2138], ["C", 0.1667, 0.6667, 0.2272], ["C", 0.3333, 0.0, 0.2272], ["C", 0.1667, 0.1667, 0.2272], ["C", 0.3333, 0.5, 0.2272], ["C", 0.5, 0.8333, 0.2272], ["C", 0.5, 0.3333, 0.2272], ["C", 0.6667, 0.6667, 0.2272], ["C", 0.8333, 0.0, 0.2272], ["C", 0.6667, 0.1667, 0.2272], ["C", 0.8333, 0.5, 0.2272], ["C", 0.0, 0.8333, 0.2272], ["C", 0.0, 0.3333, 0.2272], ["H", 0.1667, 0.6667, 0.2499], ["H", 0.3333, 0.0, 0.2499], ["H", 0.1667, 0.1667, 0.2499], ["H", 0.3333, 0.5, 0.2499], ["H", 0.5, 0.8333, 0.2499], ["H", 0.5, 0.3333, 0.2499], ["H", 0.6667, 0.6667, 0.2499], ["H", 0.8333, 0.0, 0.2499], ["H", 0.6667, 0.1667, 0.2499], ["H", 0.8333, 0.5, 0.2499], ["H", 0.0, 0.8333, 0.2499], ["H", 0.0, 0.3333, 0.2499], ["O", 0.1772, 0.1855, 0.8815], ["O", 0.2674, 0.4602, 0.9066], ["Sc", 0.5424, 0.9748, 0.8781], ["O", 0.3299, 0.1374, 0.6561], ["Sc", 0.458, 0.4846, 0.8878], ["O", 0.4736, 0.0719, 0.9058], ["Ca", 0.0133, 0.3031, 0.795], ["Sc", 0.2904, 0.6377, 0.7654], ["Sc", 0.8264, 0.0085, 0.8255], ["O", 0.0209, 0.4629, 0.6702], ["Sc", 0.8229, 0.9424, 0.6997], ["Ca", 0.8217, 0.4769, 0.6475], ["O", 0.5499, 0.0633, 0.7378], ["O", 0.6598, 0.8401, 0.6177], ["O", 0.3581, 0.8221, 0.8569], ["Sc", 0.6577, 0.0022, 0.7651], ["Ca", 0.3416, 0.3466, 0.7582], ["O", 0.9972, 0.0836, 0.7991], ["O", 0.6786, 0.5475, 0.6714], ["Sc", 0.2619, 0.8428, 0.8229], ["O", 0.5009, 0.5062, 0.9655], ["Sc", 0.997, 0.847, 0.9417], ["O", 0.6464, 0.8953, 0.8527], ["O", 0.1955, 0.0766, 0.7644], ["O", 0.4935, 0.5124, 0.6176], ["O", 0.9359, 0.2156, 0.8451], ["Ca", 0.8287, 0.3312, 0.9404], ["O", 0.2135, 0.312, 0.8223], ["O", 0.3142, 0.6536, 0.6156], ["O", 0.7616, 0.1522, 0.7951], ["Ca", 0.9476, 0.9662, 0.7596], ["Sc", 0.6375, 0.5013, 0.9397], ["O", 0.8221, 0.4539, 0.7167], ["O", 0.6772, 0.8516, 0.9649], ["Sc", 0.5614, 0.2712, 0.8867], ["O", 0.5867, 0.0885, 0.6715], ["O", 0.6385, 0.6373, 0.9046], ["O", 0.4313, 0.9581, 0.7983], ["O", 0.1546, 0.3118, 0.6189], ["Ca", 0.1507, 0.6676, 0.6413], ["O", 0.8562, 0.6515, 0.6165], ["O", 0.6642, 0.3535, 0.9647], ["O", 0.1625, 0.8401, 0.9648], ["O", 0.8173, 0.0578, 0.7349], ["O", 0.7882, 0.7692, 0.7321], ["Ca", 0.583, 0.188, 0.8128], ["Ca", 0.7345, 0.2103, 0.7091], ["O", 0.3211, 0.7327, 0.9171], ["Ca", 0.3272, 0.9705, 0.755], ["O", 0.7091, 0.8607, 0.7903], ["Ca", 0.8054, 0.7797, 0.6447], ["Sc", 0.7407, 0.8293, 0.8837], ["Sc", 0.085, 0.9795, 0.8755], ["O", 0.1612, 0.9399, 0.913], ["O", 0.1977, 0.8661, 0.6174], ["Sc", 0.8384, 0.0349, 0.9354], ["Sc", 0.613, 0.6871, 0.7607], ["O", 0.648, 0.9246, 0.9101], ["Ca", 0.4708, 0.6776, 0.6459], ["Ca", 0.1054, 0.0851, 0.6529], ["O", 0.0688, 0.4759, 0.8712], ["Sc", 0.3888, 0.9931, 0.6487], ["O", 0.3502, 0.6648, 0.9681], ["Ca", 0.4657, 0.866, 0.7067], ["Ca", 0.2345, 0.2404, 0.9305], ["O", 0.3281, 0.1493, 0.9639], ["Sc", 0.2672, 0.6301, 0.8794], ["Sc", 0.7213, 0.5672, 0.713], ["O", 0.9583, 0.9037, 0.6805], ["O", 0.8975, 0.9047, 0.8538], ["Sc", 0.2016, 0.5287, 0.942], ["O", 0.5464, 0.498, 0.7372], ["O", 0.8985, 0.2108, 0.909], ["O", 0.2327, 0.7391, 0.737], ["O", 0.8289, 0.1713, 0.6159], ["O", 0.4507, 0.5639, 0.7899], ["O", 0.1641, 0.4325, 0.754], ["Sc", 0.861, 0.3028, 0.876], ["O", 0.8292, 0.1596, 0.9663], ["O", 0.6511, 0.3296, 0.6173], ["Sc", 0.6927, 0.0229, 0.6458], ["O", 0.9745, 0.9755, 0.6166], ["O", 0.2221, 0.6623, 0.8032], ["O", 0.9958, 0.0085, 0.964], ["O", 0.5187, 0.3891, 0.8571], ["Sc", 0.9945, 0.3122, 0.6417], ["Sc", 0.1353, 0.3208, 0.8613], ["O", 0.383, 0.5589, 0.8545], ["O", 0.1744, 0.3516, 0.9646], ["O", 0.6433, 0.174, 0.859], ["O", 0.8315, 0.6674, 0.9628], ["O", 0.5022, 0.7776, 0.749], ["O", 0.0226, 0.5054, 0.9638], ["O", 0.89, 0.1336, 0.6693], ["O", 0.5172, 0.0013, 0.6164], ["O", 0.9082, 0.9183, 0.9112], ["O", 0.1825, 0.9705, 0.8356], ["Ca", 0.4991, 0.3559, 0.6465], ["O", 0.4707, 0.3472, 0.9153], ["Sc", 0.4275, 0.4282, 0.823], ["Sc", 0.5021, 0.8224, 0.9424], ["Sc", 0.1981, 0.1198, 0.8069], ["O", 0.4847, 0.9772, 0.9647], ["O", 0.4216, 0.2697, 0.7994], ["O", 0.6463, 0.8501, 0.6756], ["Sc", 0.334, 0.9964, 0.9384], ["Ca", 0.4818, 0.7517, 0.8208], ["Ca", 0.0594, 0.5298, 0.7165], ["O", 0.7603, 0.3918, 0.9005], ["O", 0.9867, 0.473, 0.6156], ["O", 0.3366, 0.8039, 0.6679]]}, "definitions": "The barrier for holes is the channel's valence edge less the insulator's, and that for electrons is the insulator's conduction edge less the channel's. By our own rule, the glass's valence edge passes over one filled level for every 20 anions, which in oxides usually puts it 0.2 to 0.7 eV under the highest, and with nitrogen can put it further. Its conduction edge passes over up to as many empty levels that are spread over fewer than ten atoms.", "notes_on_the_results": {"known_limit": "Against 12 measured cases on GaN and SiC, ten of this method's conduction edges were within about 0.8 eV, as often high as low. MgO's was about 3 eV too low, and that of an oxide of Al and Ti 1.5 eV too high. So a change in the barrier for electrons between insulators was no better than predicting none. "}, "run_times": ["r²SCAN and HSE06 on the channel's crystal (8 atoms): 8 s on 16 vCPUs (Intel Xeon).", "melt, quench and vibrations of the glass with PET-MAD, 6 runs (108 atoms): 1,747 to 2,456 s each on 4 vCPUs (AMD EPYC).", "r²SCAN relaxation of the glass in the DFT code, 6 runs (108 atoms): 150 to 743 s each on 16 vCPUs (AMD EPYC, Intel Xeon).", "levels of the glass in the DFT code, once with HSE06 and twice with dielectric-dependent PBE0, 6 runs (108 atoms): 341 to 473 s each on 16 vCPUs (AMD EPYC, Intel Xeon).", "melt and quench of the insulator on the channel with PET-MAD, 10 runs (279 atoms): 805 to 2,289 s each on 16 vCPUs (AMD EPYC, Intel Xeon).", "r²SCAN relaxation of the stack in the DFT code, 10 runs (375 atoms): 198 to 532 s each on 16 vCPUs (AMD EPYC, Intel Xeon)."]}